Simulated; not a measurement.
{"formula": "YAuTe2", "space_group": "Cm", "property": "Bader charges", "method": {"name": "r²SCAN+rVV10, with Bader's analysis of the density", "program": "our DFT code", "known_error": "In our tests on over 100 crystals, our DFT code's and VASP's mean charges of an element differed by 0.01 e in the median, and by about 0.3 e at most, in perchlorates, where our DFT code's match a calculation with all the electrons."}, "notes": ["Sites are numbered by element in the order of the structure's list, and are given only where an element's atoms differ by 0.05 e or more.", "A Bader charge is not an oxidation state: in a salt it's usually smaller, and in an alloy it also counts how the atoms share the space.", "Our own script averages the atoms' charges, and gives any maximum of the density on a bond between two like atoms of a non-metal or metalloid to those atoms.", "The values leave out spin–orbit coupling.", "The remaining notes are on the crystal's structure and ground state.", "The ground state's two gaps alone don't show whether spin–orbit coupling has inverted the bands.", "Without spin–orbit coupling, a narrow gap in r²SCAN+rVV10 of a compound of Sb, Te, Hg or Tl can be too wide as well as too narrow.", "With spin–orbit coupling a gap in r²SCAN+rVV10 is usually too narrow, unless the bands are inverted, so it needn't be nearer the real one than the gap without."], "structure": {"cell": {"a": 15.996, "b": 4.268, "c": 7.749, "beta": 115.49}, "sites": [["Y", "2a", 0, 0, 0], ["Y", "2a", 0.2608, 0, 0.3133], ["Au", "2a", 0.3444, 0, 0.7452], ["Au", "2a", 0.6097, 0, 0.3133], ["Te", "2a", 0.1514, 0, 0.5552], ["Te", "2a", 0.4039, 0, 0.1285], ["Te", "2a", 0.6488, 0, -0.0013], ["Te", "2a", 0.9035, 0, 0.5716]], "relaxed_in": "r²SCAN+rVV10", "starting_structure": "a calculated one from the Alexandria database"}, "values": {"mean_charges_e": {"Y": 1.83, "Au": -0.6, "Te": -0.61}, "charges_of_unlike_sites_e": {"Au1": -0.51, "Au2": -0.7, "Te1": -0.18, "Te2": -0.69, "Te3": -0.86, "Te4": -0.72}, "mean_basin_volumes_Å3": {"Y": 15.8, "Au": 26.3, "Te": 38.6}}, "ground_state": {"method": "r²SCAN+rVV10", "program": "our DFT code", "energy_above_hull_meV_per_atom": 43, "magnetic_order": "none"}, "run_times": {"this_property": ["Our DFT code, r²SCAN+rVV10 single point with Bader charges (8 atoms, 200 k-points): 40 s on 4 vCPUs (AMD EPYC)."]}}